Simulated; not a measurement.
{"formula": "Li4SnS4", "space_group": "Pnma", "property": "refractive index and optical absorption", "method": {"name": "r²SCAN by independent particles, moved to HSE06's gap, without excitons, local fields, phonons or spin–orbit coupling", "program": "dft", "known_error": "In our tests on 54 crystals with direct gaps over 1.2 eV, it missed the refractive index measured below the gap by 3% on average, while Abbe numbers were about a quarter too high, and absorption near the edge was often only half the measured."}, "notes": ["The onsets share the error of HSE06's gap. In our tests on 150 semiconductors to which it gave 1 to 4 eV, HSE06 missed the measured gap by 0.3 eV on average, and was up to about 1 eV too narrow in ionic ones.", "The remaining notes are on the crystal's structure and ground state.", "The gap in r²SCAN is typically 20 to 30% too narrow, by our tests."], "caution": "The crystal's structure or ground state is in some doubt; see the notes after the results.", "values": {"refractive_index_at_long_wavelengths": 2.09, "electronic_permittivity": 4.38, "refractive_index_at_589_nm": 2.18, "refractive_index_at_589_nm_by_polarisation": {"along a": 2.13, "along b": 2.17, "along c": 2.23}, "birefringence_at_long_wavelengths": 0.079, "birefringence_at_589_nm": 0.101, "abbe_number": 17, "onset_of_direct_absorption_at_1_per_μm_eV": 3.51, "onset_above_band_gap_eV": 0.04, "onset_of_direct_absorption_at_10_per_μm_eV": 3.77, "direct_absorption_at_589_nm_per_μm": 0, "efficiency_of_an_ideal_solar_cell_0.5_μm_thick_by_direct_absorption_percent": 1.2}, "structure": {"cell": {"a": 14.254, "b": 7.89, "c": 6.349}, "sites": [["Li", "4a", 0, 0, 0], ["Li", "4c", 0.0911, 0.25, 0.3732], ["Li", "8d", 0.1775, 0.5041, 0.822], ["Sn", "4c", 0.4084, 0.25, 0.8578], ["S", "4c", 0.0692, 0.25, 0.7648], ["S", "4c", 0.418, 0.25, 0.2342], ["S", "8d", 0.1603, 0.0003, 0.2135]], "relaxed_in": "r²SCAN", "starting_structure": "a calculated one from the Materials Project"}, "ground_state": {"method": "r²SCAN", "program": "dft", "energy_above_hull_meV_per_atom": 0, "magnetic_order": "none"}, "notes_on_the_results": {"notes": ["Every transition is moved up by 0.60 eV, which makes the least direct gap 3.48 eV, as in HSE06. That is also its band gap.", "The transition across r²SCAN's least direct gap, at Γ, is allowed: its Kane energy 2|p|²/m is 1.82 eV, as a mean over polarisations (0.00 along a, 0.00 along b and 5.5 along c). Another strong transition lies only 0.07 eV higher, and isn't counted.", "Some polarisation reaches 1 per μm at 3.48 eV, and at 3.67 eV all of them do, a spread of 0.20 eV. By axis, it is first reached at 3.67 eV along a, 3.54 eV along b and 3.48 eV along c.", "Up to 10 eV, the mean ε₂, smoothed, has peaks of 3.2 at 4.8 eV, 8.4 at 6.8 eV and 7.3 at 8.7 eV.", "The remaining notes are on the crystal's structure and ground state.", "Learned potentials relaxed some other structures of this formula and put them higher, and DFT didn't calculate them, so one may still be lower."]}, "run_times": {"this_property": ["HSE06 single point with band energies (36 atoms, 18 k-points, bands at 6 k-points): 39 s on 32 vCPUs (AMD EPYC).", "r²SCAN single point with independent-particle optics, 2 runs (36 atoms, 24 k-points): 44 s (1 k-point for the optics, 65 empty bands) and 16 min (137 empty bands) on 4 vCPUs (AMD EPYC).", "Together these used 87 vCPU-minutes."]}}